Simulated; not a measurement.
{"material": "amorphous Ta₀.₉Zr₀.₁O₂.₄₅ on GaP", "family": "amorphous insulators on silicon, germanium and other cubic channels", "design": {"channel": "GaP", "host": "Ta", "guest": "Zr", "share": 0.1, "nitrogen": 0}, "what": "one cell of amorphous Ta₀.₉Zr₀.₁O₂.₄₅", "formula": "Ta26Zr3O71", "method": "Quenched from the melt with the learned potential PET-MAD, which also gave the vibrations, and relaxed with its cell in r²SCAN (our DFT code). The gap with vibrations is from one snapshot, so its difference from the gap at rest is noisy. A gap is at Γ. It passes over one filled level for every 20 anions, and up to as many empty ones that are spread over fewer than ten atoms. The optical permittivity is from r²SCAN in VASP.", "check_against_measurements": {"summary": "This method failed its check, against internal photoemission from one group on 12 channels and photoemission from seven groups on silicon. Between channels, a change in the insulator's conduction edge over the channel's valence edge was 0.68 eV off (root mean square), where 0.5 was allowed and predicting no change gives 0.70. A change of insulator was 0.69 eV off for electrons, against 0.64, and 0.87 for holes, against 0.92. Without silica, both were about twice as far off as predicting no change. Against internal photoemission, the conduction edges of insulators other than silica lay 0.5 eV too low on silicon, on average, and 0.5 eV too high on germanium. Barriers for holes were 0.7 eV too high on average, and Al₂O₃'s and HfO₂'s on silicon 0.9 to 2.3 eV too high. Nine of the alloy channels weren't compared, SiGe among them. The channel's gap, which the barrier for electrons subtracts, is unchecked, as are the density, the permittivity and the bonds.", "properties": {}}, "caveats": ["By our own rule, a cell is partly crystallised if its cations' strongest Bragg peak is over half a perfect crystal's. Glassy ones have 0.15 to 0.4 of it, and some lie between.", "The hybrid's gaps of these glasses can miss those of real films by about 2 eV either way. Silica's is 9.9 eV against a measured 8.9 (Afanas'ev and Stesmans, 2000)."], "quench_ps": 13.8, "partly_crystallised": false, "density_g_cm3": 6.567, "optical_permittivity_zz": 3.881, "gap_ev": {"r2scan": 3.796, "hse06": 4.867, "dielectric_dependent_pbe0": 5.707, "dielectric_dependent_pbe0_with_vibrations": 5.353}, "cations": {"Ta": {"anions_around": 5.462, "median_bond_angstrom": 1.946}, "Zr": {"anions_around": 6.667, "median_bond_angstrom": 2.143}}, "largest_force_left_ev_angstrom": 0.046, "structure_from_learned_potential": {"lattice_angstrom": [[11.573, 0.0, 0.0], [0.0, 11.573, 0.0], [0.0, 0.0, 11.573]], "sites_fractional": [["Ta", 0.9065, 0.5292, 0.2245], ["O", 0.9871, 0.663, 0.2463], ["O", 0.29, 0.0572, 0.2466], ["O", 0.9538, 0.427, 0.101], ["Ta", 0.8637, 0.0494, 0.9333], ["Ta", 0.0009, 0.6734, 0.8611], ["Zr", 0.4175, 0.783, 0.0147], ["Ta", 0.131, 0.8831, 0.007], ["O", 0.8385, 0.6631, 0.8862], ["O", 0.1744, 0.8017, 0.6371], ["O", 0.5517, 0.4251, 0.043], ["Ta", 0.7919, 0.7458, 0.024], ["O", 0.1656, 0.5443, 0.1501], ["O", 0.816, 0.9995, 0.3711], ["O", 0.2466, 0.7555, 0.0689], ["Zr", 0.9429, 0.3732, 0.9296], ["Ta", 0.1147, 0.9095, 0.5006], ["O", 0.5593, 0.6708, 0.3932], ["Ta", 0.3537, 0.5518, 0.6497], ["O", 0.9837, 0.7796, 0.0044], ["O", 0.0286, 0.9981, 0.9096], ["O", 0.046, 0.2773, 0.8092], ["O", 0.164, 0.2738, 0.6151], ["O", 0.5899, 0.0129, 0.833], ["O", 0.9521, 0.1923, 0.9803], ["Ta", 0.0383, 0.3699, 0.6673], ["O", 0.4745, 0.9796, 0.3733], ["O", 0.308, 0.6733, 0.308], ["Ta", 0.7178, 0.3868, 0.7669], ["Ta", 0.458, 0.6234, 0.2815], ["Ta", 0.2329, 0.1328, 0.6574], ["O", 0.4574, 0.8251, 0.8432], ["O", 0.4739, 0.4645, 0.255], ["O", 0.2485, 0.5837, 0.5271], ["Ta", 0.1257, 0.3853, 0.1763], ["Ta", 0.4226, 0.9716, 0.5254], ["O", 0.4483, 0.9313, 0.1057], ["Ta", 0.0994, 0.6532, 0.57], ["O", 0.139, 0.7795, 0.8585], ["O", 0.7939, 0.8934, 0.9094], ["Ta", 0.7918, 0.0033, 0.2072], ["O", 0.9476, 0.8927, 0.5517], ["O", 0.0408, 0.5283, 0.9056], ["O", 0.3748, 0.4348, 0.7605], ["O", 0.9518, 0.042, 0.1806], ["O", 0.3479, 0.1316, 0.5481], ["Ta", 0.8313, 0.4884, 0.5023], ["O", 0.1338, 0.3082, 0.019], ["O", 0.4729, 0.1992, 0.1661], ["O", 0.326, 0.9696, 0.6923], ["O", 0.7656, 0.0789, 0.0562], ["O", 0.7976, 0.484, 0.3428], ["Ta", 0.8024, 0.9531, 0.5275], ["O", 0.8096, 0.1207, 0.8066], ["O", 0.6305, 0.2526, 0.7476], ["Ta", 0.1212, 0.0641, 0.23], ["Ta", 0.4603, 0.0401, 0.2202], ["O", 0.7288, 0.4045, 0.5995], ["O", 0.2792, 0.9112, 0.924], ["O", 0.5478, 0.0556, 0.5997], ["O", 0.7752, 0.1068, 0.5786], ["O", 0.7998, 0.6126, 0.1175], ["O", 0.7932, 0.8514, 0.1545], ["O", 0.8929, 0.4242, 0.7523], ["O", 0.4706, 0.8221, 0.5706], ["O", 0.7749, 0.3564, 0.9189], ["Ta", 0.4629, 0.4683, 0.9089], ["O", 0.7308, 0.9297, 0.6944], ["Ta", 0.4316, 0.3508, 0.1358], ["Ta", 0.6357, 0.8556, 0.824], ["O", 0.2722, 0.9261, 0.4685], ["Ta", 0.6063, 0.7125, 0.5527], ["O", 0.4963, 0.7008, 0.1513], ["Ta", 0.664, 0.0948, 0.7046], ["O", 0.415, 0.6097, 0.9511], ["O", 0.166, 0.059, 0.055], ["O", 0.0779, 0.0101, 0.3783], ["Zr", 0.1597, 0.7023, 0.222], ["O", 0.0289, 0.4373, 0.2991], ["O", 0.2337, 0.1496, 0.8243], ["O", 0.6914, 0.8391, 0.4912], ["O", 0.1063, 0.7537, 0.431], ["O", 0.6342, 0.7658, 0.9734], ["O", 0.6295, 0.0394, 0.2267], ["O", 0.9962, 0.6855, 0.7011], ["O", 0.9453, 0.363, 0.5366], ["O", 0.4961, 0.5767, 0.5897], ["O", 0.1, 0.2214, 0.2338], ["Ta", 0.1162, 0.1687, 0.938], ["O", 0.6024, 0.4882, 0.8134], ["O", 0.1146, 0.035, 0.6187], ["Ta", 0.2879, 0.8359, 0.7732], ["O", 0.7432, 0.6192, 0.5443], ["O", 0.9694, 0.583, 0.5014], ["O", 0.3586, 0.3619, 0.9882], ["O", 0.1212, 0.5051, 0.6722], ["O", 0.1159, 0.88, 0.1738], ["O", 0.2832, 0.3546, 0.2091], ["O", 0.6315, 0.7338, 0.7167], ["O", 0.3251, 0.6751, 0.743]]}, "structure_after_r2scan": {"lattice_angstrom": [[11.258, -0.035, 0.077], [-0.035, 11.581, 0.025], [0.077, 0.025, 11.858]], "sites_fractional": [["Ta", 0.8969, 0.5254, 0.2252], ["O", 0.9751, 0.6605, 0.2551], ["O", 0.2927, 0.0574, 0.2496], ["O", 0.9437, 0.4236, 0.1015], ["Ta", 0.8628, 0.0458, 0.924], ["Ta", 0.004, 0.6708, 0.8619], ["Zr", 0.4249, 0.7889, 0.0144], ["Ta", 0.1356, 0.8842, 0.0085], ["O", 0.8381, 0.6569, 0.8917], ["O", 0.1732, 0.8068, 0.6352], ["O", 0.5562, 0.4306, 0.0407], ["Ta", 0.7918, 0.7439, 0.0251], ["O", 0.149, 0.5494, 0.1409], ["O", 0.8109, 0.9824, 0.3642], ["O", 0.2472, 0.7609, 0.0708], ["Zr", 0.9443, 0.373, 0.9326], ["Ta", 0.1123, 0.9131, 0.4992], ["O", 0.5435, 0.6749, 0.3984], ["Ta", 0.3397, 0.544, 0.657], ["O", 0.9844, 0.7768, 0.0056], ["O", 0.0333, 0.9982, 0.9105], ["O", 0.0527, 0.2808, 0.8144], ["O", 0.1723, 0.2749, 0.6234], ["O", 0.5902, 0.009, 0.8239], ["O", 0.9494, 0.1878, 0.9746], ["Ta", 0.0454, 0.3725, 0.6744], ["O", 0.4827, 0.9785, 0.3713], ["O", 0.2964, 0.663, 0.3013], ["Ta", 0.7179, 0.3838, 0.7702], ["Ta", 0.4551, 0.6256, 0.2799], ["Ta", 0.2362, 0.1291, 0.6591], ["O", 0.4593, 0.8216, 0.8386], ["O", 0.4847, 0.4691, 0.2532], ["O", 0.2515, 0.5923, 0.5247], ["Ta", 0.1219, 0.3854, 0.1737], ["Ta", 0.4264, 0.9705, 0.5207], ["O", 0.4588, 0.9362, 0.1094], ["Ta", 0.1037, 0.6599, 0.5695], ["O", 0.142, 0.7834, 0.8592], ["O", 0.8008, 0.8867, 0.8987], ["Ta", 0.7918, 0.0042, 0.2036], ["O", 0.9439, 0.8873, 0.5503], ["O", 0.0481, 0.5274, 0.9062], ["O", 0.3693, 0.436, 0.7735], ["O", 0.948, 0.0584, 0.1858], ["O", 0.3506, 0.1286, 0.5465], ["Ta", 0.832, 0.4858, 0.5025], ["O", 0.1299, 0.3071, 0.0207], ["O", 0.468, 0.2033, 0.1656], ["O", 0.3268, 0.9711, 0.6935], ["O", 0.7628, 0.0634, 0.0464], ["O", 0.7938, 0.4758, 0.3463], ["Ta", 0.7984, 0.9501, 0.5206], ["O", 0.8148, 0.1205, 0.7984], ["O", 0.6282, 0.2492, 0.745], ["Ta", 0.1223, 0.0634, 0.2295], ["Ta", 0.4657, 0.0436, 0.222], ["O", 0.7327, 0.4054, 0.6071], ["O", 0.2874, 0.9112, 0.925], ["O", 0.5537, 0.0527, 0.5946], ["O", 0.7807, 0.1049, 0.5723], ["O", 0.7922, 0.6134, 0.1192], ["O", 0.7921, 0.853, 0.1482], ["O", 0.8974, 0.4254, 0.7598], ["O", 0.4615, 0.8203, 0.5766], ["O", 0.7724, 0.347, 0.9175], ["Ta", 0.4593, 0.4739, 0.9132], ["O", 0.7367, 0.9282, 0.6903], ["Ta", 0.4367, 0.3574, 0.1376], ["Ta", 0.6425, 0.8534, 0.8166], ["O", 0.2742, 0.9273, 0.4648], ["Ta", 0.5956, 0.7063, 0.5559], ["O", 0.4957, 0.7075, 0.154], ["Ta", 0.6692, 0.0941, 0.6998], ["O", 0.414, 0.6173, 0.9537], ["O", 0.169, 0.0588, 0.0565], ["O", 0.0763, 0.0102, 0.3757], ["Zr", 0.1498, 0.7016, 0.217], ["O", 0.0237, 0.4342, 0.2954], ["O", 0.235, 0.1444, 0.8239], ["O", 0.6825, 0.8359, 0.4971], ["O", 0.1028, 0.7578, 0.4341], ["O", 0.632, 0.7711, 0.9709], ["O", 0.6367, 0.0655, 0.2295], ["O", 0.0007, 0.677, 0.7062], ["O", 0.9514, 0.3632, 0.5477], ["O", 0.488, 0.5702, 0.5965], ["O", 0.1071, 0.2221, 0.2316], ["Ta", 0.1188, 0.167, 0.9387], ["O", 0.603, 0.4873, 0.8166], ["O", 0.1118, 0.0387, 0.6141], ["Ta", 0.2936, 0.8357, 0.7737], ["O", 0.7356, 0.6139, 0.5345], ["O", 0.9709, 0.5807, 0.5078], ["O", 0.3555, 0.3688, 0.9966], ["O", 0.1402, 0.5049, 0.6742], ["O", 0.1085, 0.8836, 0.1718], ["O", 0.2834, 0.3734, 0.2096], ["O", 0.634, 0.7306, 0.7134], ["O", 0.3199, 0.6725, 0.7418]]}, "run_times": ["r²SCAN and HSE06 on the channel's crystal in our DFT code (8 atoms): 15 s on 16 vCPUs (AMD EPYC).", "melt, quench and vibrations of the glass with PET-MAD, 6 runs (100 atoms): 765 to 1,054 s each on 4 vCPUs (Intel Xeon).", "r²SCAN relaxation of the glass in our DFT code, 6 runs (100 atoms): 142 to 385 s each on 16 vCPUs (AMD EPYC, Intel Xeon).", "levels of the glass in our DFT code, once with HSE06 and twice with dielectric-dependent PBE0, 6 runs (100 atoms): 244 to 753 s each on 16 vCPUs (AMD EPYC, Intel Xeon).", "melt and quench of the insulator on the channel with PET-MAD, 10 runs (214 atoms): 816 to 1,119 s each on 16 vCPUs (AMD EPYC, Intel Xeon).", "r²SCAN relaxation of the stack in our DFT code, 10 runs (214 atoms): 151 to 403 s each on 16 vCPUs (AMD EPYC, Intel Xeon)."]}